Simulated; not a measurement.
{"material": "amorphous Ti₁O₁.₄₅N₀.₃₆ on GaAs", "family": "amorphous insulators on silicon, germanium and other cubic channels", "design": {"channel": "GaAs", "host": "Ti", "guest": null, "share": 0.3, "nitrogen": 0.2}, "what": "one periodic stack of amorphous Ti₁O₁.₄₅N₀.₃₆ and GaAs(001), with two interfaces", "formula": "Ga48Ti48As40N20O78", "method": "A stack is periodic, with two abrupt interfaces on GaAs(001), and has no native oxide, interlayer, hydrogen or fixed charge. Both of the channel's faces end in Ga. The insulator has just enough extra anions to take the electrons of the faces' cut bonds. The insulator was melted and quenched between the faces by the learned potential PET-MAD, with every mass set to 25 u, under restraints that keep the channel whole, its back bonds free of anions, the anions apart and the film unpolarised. Then r²SCAN relaxed it for up to about eight steps at one k-point, with the channel's inner planes held, and lined up the two sides by the potentials at their atoms. The insulator's edges are medians over 6 cells of the glass alone, which PET-MAD quenched and r²SCAN relaxed. They are from PBE0 with 1/ε∞ of exact exchange, in one snapshot of PET-MAD's zero-point and 300 K vibrations. The channel's edges are HSE06's at r²SCAN's lattice, with the valence edge raised as spin–orbit coupling raises r²SCAN's. The code is our DFT code, but for the channel's lattice and spin–orbit shift and the glass's ε∞, which are VASP's.", "check_against_measurements": {"summary": "This method failed its check, against internal photoemission from one group on 12 channels and photoemission from seven groups on silicon. Between channels, a change in the insulator's conduction edge over the channel's valence edge was 0.68 eV off (root mean square), where 0.5 was allowed and predicting no change gives 0.70. A change of insulator was 0.69 eV off for electrons, against 0.64, and 0.87 for holes, against 0.92. Without silica, both were about twice as far off as predicting no change. Against internal photoemission, the conduction edges of insulators other than silica lay 0.5 eV too low on silicon, on average, and 0.5 eV too high on germanium. Barriers for holes were 0.7 eV too high on average, and Al₂O₃'s and HfO₂'s on silicon 0.9 to 2.3 eV too high. Nine of the alloy channels weren't compared, SiGe among them. The channel's gap, which the barrier for electrons subtracts, is unchecked, as are the density, the permittivity and the bonds.", "properties": {}}, "caveats": ["The potential feels no long-range field, and it sets where the ions near the interface end up, and so the interface's dipole. Melting eight pairs again in r²SCAN moved their mean barriers by up to 0.7 eV, and the standard errors leave that out.", "A stack has a gap if r²SCAN gives it over 0.3 eV at its one k-point. The others are averaged in, and the mean is unsound if they are the majority.", "By our own rule, a cell is partly crystallised if its cations' strongest Bragg peak is over half a perfect crystal's. Glassy ones have 0.15 to 0.4 of it, and some lie between.", "The hybrid's gaps of these glasses can miss those of real films by about 2 eV either way. Silica's is 9.9 eV against a measured 8.9 (Afanas'ev and Stesmans, 2000)."], "this_stack": {"electron_barrier_ev": 0.345, "hole_barrier_ev": 1.861, "r2scan_gap_at_one_k_point_ev": 1.24}, "mean_of_all_stacks": {"electron_barrier_ev": 0.37, "hole_barrier_ev": 1.835, "percent_with_a_gap": 100.0}, "partly_crystallised": false, "strongest_bragg_peak_of_the_cations": 0.194, "mean_atom_of_the_channel_faces": {"bonds_to_insulator_anions": 1.938, "bonds_to_insulator_cations": 0.25, "bonds_along_the_face": 0.0, "share_with_under_four_bonds": 0.062}, "largest_force_left_ev_angstrom": 0.094, "quench_ps": 14.4, "structure_from_learned_potential": {"lattice_angstrom": [[11.336, 0.0, 0.0], [0.0, 11.336, 0.0], [0.0, 0.0, 30.435]], "sites_fractional": [["Ga", 0.0339, 0.9931, 0.4717], ["Ga", 0.2725, 0.3027, 0.4628], ["Ga", 0.0138, 0.5215, 0.4653], ["Ga", 0.2339, 0.7326, 0.4631], ["Ga", 0.5268, 0.0319, 0.4656], ["Ga", 0.7483, 0.2438, 0.4578], ["Ga", 0.5116, 0.5121, 0.461], ["Ga", 0.714, 0.732, 0.4751], ["As", 0.1199, 0.3841, 0.4167], ["As", 0.3723, 0.1353, 0.4233], ["As", 0.1268, 0.8712, 0.417], ["As", 0.378, 0.6315, 0.4173], ["As", 0.629, 0.3785, 0.4147], ["As", 0.8853, 0.1122, 0.4228], ["As", 0.6246, 0.8769, 0.4216], ["As", 0.867, 0.6351, 0.4248], ["Ga", 0.9981, 0.2459, 0.3737], ["Ga", 0.2538, 0.0038, 0.3737], ["Ga", 0.9951, 0.7493, 0.3731], ["Ga", 0.2518, 0.5046, 0.3716], ["Ga", 0.4992, 0.2495, 0.3724], ["Ga", 0.7519, 0.9999, 0.374], ["Ga", 0.5016, 0.7576, 0.3724], ["Ga", 0.7557, 0.5054, 0.3726], ["As", 0.125, 0.125, 0.3259], ["As", 0.375, 0.375, 0.3259], ["As", 0.125, 0.625, 0.3259], ["As", 0.375, 0.875, 0.3259], ["As", 0.625, 0.125, 0.3259], ["As", 0.875, 0.375, 0.3259], ["As", 0.625, 0.625, 0.3259], ["As", 0.875, 0.875, 0.3259], ["Ga", 0.0, 0.0, 0.2794], ["Ga", 0.25, 0.25, 0.2794], ["Ga", 0.0, 0.5, 0.2794], ["Ga", 0.25, 0.75, 0.2794], ["Ga", 0.5, 0.0, 0.2794], ["Ga", 0.75, 0.25, 0.2794], ["Ga", 0.5, 0.5, 0.2794], ["Ga", 0.75, 0.75, 0.2794], ["As", 0.125, 0.375, 0.2328], ["As", 0.375, 0.125, 0.2328], ["As", 0.125, 0.875, 0.2328], ["As", 0.375, 0.625, 0.2328], ["As", 0.625, 0.375, 0.2328], ["As", 0.875, 0.125, 0.2328], ["As", 0.625, 0.875, 0.2328], ["As", 0.875, 0.625, 0.2328], ["Ga", 0.0, 0.25, 0.1862], ["Ga", 0.25, 0.0, 0.1862], ["Ga", 0.0, 0.75, 0.1862], ["Ga", 0.25, 0.5, 0.1862], ["Ga", 0.5, 0.25, 0.1862], ["Ga", 0.75, 0.0, 0.1862], ["Ga", 0.5, 0.75, 0.1862], ["Ga", 0.75, 0.5, 0.1862], ["As", 0.125, 0.125, 0.1397], ["As", 0.375, 0.375, 0.1397], ["As", 0.125, 0.625, 0.1397], ["As", 0.375, 0.875, 0.1397], ["As", 0.625, 0.125, 0.1397], ["As", 0.875, 0.375, 0.1397], ["As", 0.625, 0.625, 0.1397], ["As", 0.875, 0.875, 0.1397], ["Ga", 0.0005, 0.0007, 0.0925], ["Ga", 0.2524, 0.2505, 0.0934], ["Ga", 0.9972, 0.5003, 0.0942], ["Ga", 0.2519, 0.7517, 0.0908], ["Ga", 0.4982, 0.0034, 0.0917], ["Ga", 0.7472, 0.2517, 0.0906], ["Ga", 0.498, 0.5015, 0.0899], ["Ga", 0.7455, 0.7525, 0.0951], ["As", 0.1268, 0.3802, 0.0477], ["As", 0.3748, 0.1293, 0.0451], ["As", 0.1341, 0.887, 0.0459], ["As", 0.3733, 0.6284, 0.0395], ["As", 0.6267, 0.3795, 0.0421], ["As", 0.8722, 0.12, 0.0422], ["As", 0.6312, 0.8781, 0.0452], ["As", 0.8731, 0.6323, 0.0515], ["Ga", 0.0435, 0.2129, 0.0098], ["Ga", 0.2429, 0.0225, 0.9941], ["Ga", 0.9976, 0.7625, 0.0076], ["Ga", 0.209, 0.5306, 0.9957], ["Ga", 0.4903, 0.2582, 0.9972], ["Ga", 0.7836, 0.9615, 0.9958], ["Ga", 0.5319, 0.7376, 0.9979], ["Ga", 0.7546, 0.5187, 0.0005], ["N", 0.6827, 0.7895, 0.75], ["Ti", 0.1264, 0.1907, 0.5378], ["O", 0.4947, 0.9657, 0.5224], ["Ti", 0.3236, 0.4136, 0.9165], ["O", 0.6992, 0.5141, 0.7833], ["N", 0.5133, 0.0481, 0.8843], ["Ti", 0.4403, 0.9103, 0.9118], ["Ti", 0.3533, 0.3717, 0.5475], ["O", 0.4029, 0.4076, 0.745], ["O", 0.9047, 0.8152, 0.6022], ["O", 0.2855, 0.0331, 0.7958], ["O", 0.6414, 0.6222, 0.9768], ["N", 0.8755, 0.6768, 0.8013], ["O", 0.504, 0.6195, 0.7004], ["N", 0.8943, 0.9222, 0.7826], ["N", 0.0349, 0.5676, 0.7331], ["N", 0.1063, 0.1862, 0.6099], ["O", 0.1225, 0.466, 0.6111], ["O", 0.8396, 0.3151, 0.6097], ["Ti", 0.3974, 0.0572, 0.5627], ["O", 0.2574, 0.7905, 0.7075], ["O", 0.8256, 0.1543, 0.8289], ["O", 0.7246, 0.4121, 0.6765], ["N", 0.0046, 0.2007, 0.7531], ["Ti", 0.7954, 0.3926, 0.9085], ["O", 0.4855, 0.6577, 0.7854], ["O", 0.6532, 0.4518, 0.9201], ["O", 0.5311, 0.4177, 0.5487], ["O", 0.4199, 0.545, 0.9163], ["O", 0.2934, 0.5349, 0.5631], ["Ti", 0.9353, 0.6449, 0.8594], ["O", 0.6414, 0.2168, 0.5836], ["Ti", 0.2556, 0.5942, 0.6251], ["Ti", 0.308, 0.8664, 0.6497], ["N", 0.9989, 0.8102, 0.8643], ["N", 0.7047, 0.7164, 0.6502], ["Ti", 0.2736, 0.9183, 0.7455], ["O", 0.8971, 0.6725, 0.9179], ["O", 0.7605, 0.3321, 0.5114], ["N", 0.2098, 0.3217, 0.5216], ["O", 0.3189, 0.4804, 0.6637], ["O", 0.8958, 0.8552, 0.9734], ["O", 0.9695, 0.0908, 0.6627], ["Ti", 0.4474, 0.0092, 0.8268], ["O", 0.1317, 0.1264, 0.9745], ["O", 0.4557, 0.1905, 0.7966], ["O", 0.5916, 0.1667, 0.9654], ["Ti", 0.0169, 0.5505, 0.9396], ["Ti", 0.543, 0.6872, 0.6413], ["O", 0.5948, 0.0118, 0.7991], ["Ti", 0.8671, 0.3824, 0.5519], ["N", 0.7422, 0.8414, 0.5233], ["O", 0.012, 0.2886, 0.8875], ["O", 0.1416, 0.8238, 0.7745], ["O", 0.5294, 0.0886, 0.7075], ["Ti", 0.1317, 0.5622, 0.5498], ["O", 0.238, 0.0548, 0.55], ["Ti", 0.0381, 0.5189, 0.6719], ["O", 0.2535, 0.2036, 0.6764], ["Ti", 0.8798, 0.9084, 0.5556], ["Ti", 0.6017, 0.8613, 0.554], ["O", 0.3263, 0.9963, 0.6849], ["O", 0.5115, 0.848, 0.6741], ["Ti", 0.411, 0.1638, 0.6708], ["N", 0.6169, 0.6047, 0.4965], ["N", 0.1309, 0.7046, 0.5796], ["Ti", 0.7607, 0.2902, 0.7221], ["O", 0.9701, 0.2533, 0.5488], ["N", 0.1752, 0.453, 0.9389], ["Ti", 0.6508, 0.1087, 0.9175], ["O", 0.3929, 0.3214, 0.9557], ["O", 0.4273, 0.8821, 0.7618], ["O", 0.351, 0.905, 0.5929], ["O", 0.5027, 0.3091, 0.6656], ["O", 0.8033, 0.6107, 0.7086], ["Ti", 0.5829, 0.2597, 0.5326], ["O", 0.6292, 0.1527, 0.4852], ["Ti", 0.5941, 0.1357, 0.7614], ["Ti", 0.0369, 0.8971, 0.815], ["O", 0.4584, 0.0953, 0.6224], ["N", 0.0831, 0.6389, 0.9814], ["O", 0.056, 0.4157, 0.8081], ["Ti", 0.5706, 0.5495, 0.8147], ["Ti", 0.1511, 0.1291, 0.7783], ["O", 0.145, 0.0307, 0.7276], ["Ti", 0.7878, 0.7858, 0.6987], ["O", 0.1396, 0.613, 0.4892], ["O", 0.7583, 0.1314, 0.7467], ["Ti", 0.7606, 0.5597, 0.6463], ["N", 0.1416, 0.9126, 0.6322], ["Ti", 0.882, 0.8586, 0.9056], ["O", 0.8746, 0.4556, 0.9604], ["Ti", 0.781, 0.8153, 0.8032], ["Ti", 0.6634, 0.2977, 0.6355], ["Ti", 0.8468, 0.5519, 0.7609], ["O", 0.6264, 0.3013, 0.7493], ["O", 0.322, 0.3161, 0.603], ["O", 0.554, 0.7142, 0.576], ["O", 0.4771, 0.4228, 0.8285], ["Ti", 0.0935, 0.7193, 0.7234], ["O", 0.5763, 0.5314, 0.6272], ["O", 0.2658, 0.8218, 0.5118], ["Ti", 0.1839, 0.8813, 0.5557], ["O", 0.0867, 0.3635, 0.6871], ["Ti", 0.186, 0.3159, 0.6347], ["O", 0.7585, 0.5137, 0.5769], ["O", 0.72, 0.1885, 0.6681], ["O", 0.5115, 0.7717, 0.9378], ["O", 0.8781, 0.3875, 0.7464], ["Ti", 0.0541, 0.3521, 0.7506], ["N", 0.0435, 0.0693, 0.8233], ["O", 0.9184, 0.5702, 0.6362], ["O", 0.6145, 0.633, 0.8636], ["N", 0.0299, 0.916, 0.5278], ["O", 0.071, 0.5638, 0.8767], ["O", 0.3892, 0.8787, 0.8568], ["O", 0.216, 0.2808, 0.7739], ["Ti", 0.1046, 0.4025, 0.8623], ["O", 0.3295, 0.9542, 0.9503], ["O", 0.1044, 0.1352, 0.4829], ["O", 0.7645, 0.8403, 0.8639], ["O", 0.74, 0.9397, 0.6813], ["N", 0.4312, 0.2045, 0.5371], ["Ti", 0.8967, 0.0924, 0.7812], ["O", 0.3666, 0.7056, 0.633], ["O", 0.6309, 0.9485, 0.601], ["O", 0.932, 0.0177, 0.9047], ["Ti", 0.3735, 0.3298, 0.7987], ["Ti", 0.9306, 0.1739, 0.6095], ["O", 0.854, 0.4817, 0.8665], ["O", 0.979, 0.488, 0.5262], ["Ti", 0.522, 0.7581, 0.7413], ["Ti", 0.0417, 0.7752, 0.6304], ["O", 0.9637, 0.7898, 0.6935], ["Ti", 0.1242, 0.0675, 0.6634], ["O", 0.2671, 0.3604, 0.8578], ["O", 0.3939, 0.4087, 0.4819], ["Ti", 0.6122, 0.5596, 0.5561], ["Ti", 0.4544, 0.459, 0.6931], ["O", 0.7212, 0.9791, 0.9401], ["O", 0.8634, 0.0575, 0.5785], ["Ti", 0.5683, 0.5983, 0.9185], ["Ti", 0.6028, 0.9782, 0.6604], ["O", 0.7785, 0.2234, 0.9052], ["Ti", 0.9339, 0.1483, 0.8732], ["N", 0.1355, 0.6545, 0.6641]]}, "structure_after_r2scan": {"lattice_angstrom": [[11.336, 0.0, 0.0], [0.0, 11.336, 0.0], [0.0, 0.0, 30.435]], "sites_fractional": [["Ga", 0.0299, 0.9851, 0.4719], ["Ga", 0.2737, 0.2959, 0.4629], ["Ga", 0.015, 0.5157, 0.466], ["Ga", 0.234, 0.7262, 0.4627], ["Ga", 0.5267, 0.0242, 0.4661], ["Ga", 0.7471, 0.2375, 0.4586], ["Ga", 0.5115, 0.5028, 0.4617], ["Ga", 0.7142, 0.7243, 0.4751], ["As", 0.1204, 0.3794, 0.4172], ["As", 0.3734, 0.1301, 0.4236], ["As", 0.1275, 0.8668, 0.417], ["As", 0.3791, 0.6253, 0.418], ["As", 0.6303, 0.3737, 0.415], ["As", 0.8842, 0.1073, 0.4232], ["As", 0.6244, 0.8709, 0.4217], ["As", 0.8686, 0.6307, 0.4254], ["Ga", 0.9968, 0.2437, 0.3739], ["Ga", 0.2532, 0.0021, 0.3739], ["Ga", 0.9944, 0.7473, 0.3731], ["Ga", 0.2502, 0.5022, 0.3718], ["Ga", 0.4981, 0.2471, 0.3726], ["Ga", 0.75, 0.9971, 0.3741], ["Ga", 0.4996, 0.7543, 0.3724], ["Ga", 0.7552, 0.5037, 0.3728], ["As", 0.125, 0.125, 0.3259], ["As", 0.375, 0.375, 0.3259], ["As", 0.125, 0.625, 0.3259], ["As", 0.375, 0.875, 0.3259], ["As", 0.625, 0.125, 0.3259], ["As", 0.875, 0.375, 0.3259], ["As", 0.625, 0.625, 0.3259], ["As", 0.875, 0.875, 0.3259], ["Ga", 0.0, 0.0, 0.2794], ["Ga", 0.25, 0.25, 0.2794], ["Ga", 0.0, 0.5, 0.2794], ["Ga", 0.25, 0.75, 0.2794], ["Ga", 0.5, 0.0, 0.2794], ["Ga", 0.75, 0.25, 0.2794], ["Ga", 0.5, 0.5, 0.2794], ["Ga", 0.75, 0.75, 0.2794], ["As", 0.125, 0.375, 0.2328], ["As", 0.375, 0.125, 0.2328], ["As", 0.125, 0.875, 0.2328], ["As", 0.375, 0.625, 0.2328], ["As", 0.625, 0.375, 0.2328], ["As", 0.875, 0.125, 0.2328], ["As", 0.625, 0.875, 0.2328], ["As", 0.875, 0.625, 0.2328], ["Ga", 0.0, 0.25, 0.1862], ["Ga", 0.25, 0.0, 0.1862], ["Ga", 0.0, 0.75, 0.1862], ["Ga", 0.25, 0.5, 0.1862], ["Ga", 0.5, 0.25, 0.1862], ["Ga", 0.75, 0.0, 0.1862], ["Ga", 0.5, 0.75, 0.1862], ["Ga", 0.75, 0.5, 0.1862], ["As", 0.125, 0.125, 0.1397], ["As", 0.375, 0.375, 0.1397], ["As", 0.125, 0.625, 0.1397], ["As", 0.375, 0.875, 0.1397], ["As", 0.625, 0.125, 0.1397], ["As", 0.875, 0.375, 0.1397], ["As", 0.625, 0.625, 0.1397], ["As", 0.875, 0.875, 0.1397], ["Ga", 0.0017, 0.9996, 0.0924], ["Ga", 0.2535, 0.2488, 0.0936], ["Ga", 0.999, 0.4986, 0.0945], ["Ga", 0.253, 0.75, 0.0909], ["Ga", 0.4996, 0.0015, 0.0921], ["Ga", 0.7485, 0.2494, 0.0908], ["Ga", 0.4989, 0.5, 0.0902], ["Ga", 0.7454, 0.7525, 0.0951], ["As", 0.1284, 0.3786, 0.0481], ["As", 0.3754, 0.1259, 0.0458], ["As", 0.134, 0.8837, 0.046], ["As", 0.3739, 0.6252, 0.0395], ["As", 0.6273, 0.3768, 0.0429], ["As", 0.8732, 0.1177, 0.042], ["As", 0.6313, 0.8769, 0.045], ["As", 0.8731, 0.6294, 0.0523], ["Ga", 0.0439, 0.2127, 0.0097], ["Ga", 0.2431, 0.0192, 0.995], ["Ga", 0.9977, 0.7567, 0.0081], ["Ga", 0.2116, 0.5266, 0.9964], ["Ga", 0.4929, 0.2534, 0.9985], ["Ga", 0.7863, 0.9572, 0.996], ["Ga", 0.5337, 0.7327, 0.9988], ["Ga", 0.7558, 0.5145, 0.0017], ["N", 0.684, 0.7782, 0.753], ["Ti", 0.1265, 0.1806, 0.5386], ["O", 0.4961, 0.9551, 0.5226], ["Ti", 0.3247, 0.4053, 0.9178], ["O", 0.697, 0.502, 0.7834], ["N", 0.5143, 0.0439, 0.8864], ["Ti", 0.4414, 0.9043, 0.9135], ["Ti", 0.3535, 0.3591, 0.5485], ["O", 0.4066, 0.3975, 0.7459], ["O", 0.9064, 0.8026, 0.6028], ["O", 0.286, 0.0213, 0.796], ["O", 0.6424, 0.6172, 0.9779], ["N", 0.8752, 0.6619, 0.8031], ["O", 0.5039, 0.6089, 0.7013], ["N", 0.8973, 0.9087, 0.7822], ["N", 0.035, 0.5558, 0.7333], ["N", 0.1076, 0.1744, 0.6112], ["O", 0.1248, 0.454, 0.6129], ["O", 0.8412, 0.3054, 0.6104], ["Ti", 0.396, 0.0427, 0.5632], ["O", 0.2561, 0.7815, 0.7072], ["O", 0.8274, 0.1361, 0.8308], ["O", 0.727, 0.4001, 0.6777], ["N", 0.0057, 0.19, 0.7551], ["Ti", 0.7915, 0.3837, 0.9116], ["O", 0.4828, 0.6447, 0.7869], ["O", 0.6498, 0.4428, 0.9232], ["O", 0.5319, 0.4069, 0.5499], ["O", 0.4184, 0.5385, 0.9184], ["O", 0.2949, 0.5222, 0.5644], ["Ti", 0.9315, 0.6271, 0.8614], ["O", 0.6429, 0.2045, 0.585], ["Ti", 0.2581, 0.5818, 0.6257], ["Ti", 0.3085, 0.8564, 0.651], ["N", 0.9952, 0.7984, 0.8646], ["N", 0.7048, 0.707, 0.6525], ["Ti", 0.2738, 0.9072, 0.7465], ["O", 0.8976, 0.6642, 0.9197], ["O", 0.7635, 0.3232, 0.5124], ["N", 0.211, 0.3117, 0.5217], ["O", 0.3221, 0.4689, 0.6647], ["O", 0.8956, 0.8483, 0.9738], ["O", 0.9689, 0.0824, 0.6641], ["Ti", 0.4488, 0.0077, 0.8297], ["O", 0.1339, 0.1248, 0.9758], ["O", 0.4555, 0.1817, 0.7969], ["O", 0.5963, 0.1622, 0.9675], ["Ti", 0.0212, 0.5417, 0.9417], ["Ti", 0.5437, 0.6785, 0.6421], ["O", 0.5909, 0.0025, 0.7999], ["Ti", 0.8687, 0.375, 0.5529], ["N", 0.7445, 0.8308, 0.5241], ["O", 0.0189, 0.2749, 0.8878], ["O", 0.143, 0.8094, 0.7751], ["O", 0.531, 0.0784, 0.7071], ["Ti", 0.1349, 0.5544, 0.55], ["O", 0.2361, 0.043, 0.5502], ["Ti", 0.0389, 0.5061, 0.6719], ["O", 0.2556, 0.1924, 0.678], ["Ti", 0.8818, 0.8967, 0.5566], ["Ti", 0.6029, 0.8495, 0.5541], ["O", 0.3276, 0.9854, 0.6854], ["O", 0.5115, 0.8366, 0.6742], ["Ti", 0.4127, 0.1543, 0.6703], ["N", 0.6172, 0.5969, 0.4971], ["N", 0.1337, 0.6937, 0.5808], ["Ti", 0.7624, 0.2777, 0.7232], ["O", 0.9732, 0.2468, 0.5503], ["N", 0.1763, 0.4455, 0.9404], ["Ti", 0.6532, 0.1045, 0.9191], ["O", 0.3939, 0.3126, 0.9567], ["O", 0.4266, 0.8665, 0.7612], ["O", 0.3486, 0.8928, 0.593], ["O", 0.5066, 0.2978, 0.666], ["O", 0.8035, 0.6007, 0.7098], ["Ti", 0.5828, 0.2488, 0.5341], ["O", 0.6281, 0.1456, 0.4855], ["Ti", 0.5939, 0.1249, 0.7615], ["Ti", 0.038, 0.884, 0.8155], ["O", 0.4585, 0.0823, 0.6222], ["N", 0.0874, 0.6361, 0.9815], ["O", 0.0543, 0.4083, 0.8089], ["Ti", 0.5703, 0.5384, 0.816], ["Ti", 0.1515, 0.1184, 0.7793], ["O", 0.1457, 0.02, 0.7287], ["Ti", 0.788, 0.775, 0.7018], ["O", 0.142, 0.6061, 0.4897], ["O", 0.7588, 0.1205, 0.7484], ["Ti", 0.7591, 0.5489, 0.648], ["N", 0.1409, 0.9023, 0.6338], ["Ti", 0.8801, 0.8458, 0.9061], ["O", 0.8749, 0.4487, 0.9618], ["Ti", 0.7848, 0.8033, 0.8056], ["Ti", 0.668, 0.2854, 0.6363], ["Ti", 0.8449, 0.5396, 0.762], ["O", 0.6265, 0.2892, 0.7496], ["O", 0.3231, 0.3038, 0.6041], ["O", 0.5566, 0.702, 0.577], ["O", 0.4785, 0.4112, 0.8304], ["Ti", 0.0952, 0.7058, 0.7239], ["O", 0.5803, 0.5217, 0.6294], ["O", 0.2666, 0.8142, 0.5117], ["Ti", 0.1842, 0.8704, 0.5556], ["O", 0.0883, 0.3516, 0.6885], ["Ti", 0.1879, 0.3033, 0.6362], ["O", 0.7598, 0.5051, 0.5771], ["O", 0.725, 0.1765, 0.6693], ["O", 0.5125, 0.7643, 0.9385], ["O", 0.8787, 0.3761, 0.7475], ["Ti", 0.0554, 0.3419, 0.7519], ["N", 0.0462, 0.0553, 0.8247], ["O", 0.9174, 0.5559, 0.6376], ["O", 0.6149, 0.621, 0.8649], ["N", 0.0298, 0.9032, 0.5276], ["O", 0.0695, 0.552, 0.8782], ["O", 0.3895, 0.8762, 0.8587], ["O", 0.2168, 0.2704, 0.7759], ["Ti", 0.1062, 0.3919, 0.863], ["O", 0.3319, 0.9486, 0.9522], ["O", 0.1007, 0.1257, 0.4844], ["O", 0.7591, 0.8309, 0.8654], ["O", 0.7381, 0.9282, 0.6836], ["N", 0.4328, 0.192, 0.539], ["Ti", 0.8971, 0.079, 0.7823], ["O", 0.3667, 0.6944, 0.634], ["O", 0.6349, 0.934, 0.6012], ["O", 0.9329, 0.0059, 0.9061], ["Ti", 0.3748, 0.3217, 0.7991], ["Ti", 0.9325, 0.1638, 0.6105], ["O", 0.8506, 0.4718, 0.8687], ["O", 0.9818, 0.4803, 0.527], ["Ti", 0.5221, 0.7441, 0.7429], ["Ti", 0.0417, 0.7659, 0.6321], ["O", 0.9654, 0.7784, 0.6945], ["Ti", 0.1234, 0.057, 0.6644], ["O", 0.2682, 0.3535, 0.8595], ["O", 0.3961, 0.3981, 0.4833], ["Ti", 0.6137, 0.5487, 0.556], ["Ti", 0.4581, 0.4484, 0.6934], ["O", 0.7195, 0.9726, 0.9409], ["O", 0.8682, 0.0464, 0.5792], ["Ti", 0.5666, 0.592, 0.9201], ["Ti", 0.6035, 0.9661, 0.6609], ["O", 0.7804, 0.2172, 0.9068], ["Ti", 0.9407, 0.1335, 0.8734], ["N", 0.1358, 0.6421, 0.6645]]}, "definitions": "The barrier for holes is the channel's valence edge less the insulator's, and that for electrons is the insulator's conduction edge less the channel's. By our own rule, the glass's valence edge passes over one filled level for every 20 anions, which in oxides usually puts it 0.2 to 0.7 eV under the highest, and with nitrogen can put it further. Its conduction edge passes over up to as many empty levels that are spread over fewer than ten atoms.", "run_times": ["r²SCAN and HSE06 on the channel's crystal in our DFT code (8 atoms): 46 s on 16 vCPUs (Intel Xeon).", "melt, quench and vibrations of the glass with PET-MAD, 6 runs (107 atoms): 2,569 to 3,257 s each on 4 vCPUs (AMD EPYC).", "r²SCAN relaxation of the glass in our DFT code, 6 runs (107 atoms): 249 to 757 s each on 16 vCPUs (AMD EPYC).", "levels of the glass in our DFT code, once with HSE06 and twice with dielectric-dependent PBE0, 6 runs (107 atoms): 299 to 1,063 s each on 16 vCPUs (AMD EPYC, Intel Xeon).", "melt and quench of the insulator on the channel with PET-MAD, 10 runs (234 atoms): 559 to 3,916 s each on 16 vCPUs (AMD EPYC, Intel Xeon).", "r²SCAN relaxation of the stack in our DFT code, 10 runs (234 atoms): 244 to 543 s each on 16 vCPUs (AMD EPYC)."]}